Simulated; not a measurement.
{"formula": "KAc2TaO6", "space_group": "C2/m", "property": "spin–orbit splittings at the band edges", "method": {"name": "r²SCAN with spin–orbit coupling", "program": "dft", "known_error": "In our tests on 11 semiconductors with no atom heavier than tellurium, r²SCAN's split-off energies were typically 5% under the measured ones (in Carrier and Wei, arXiv:cond-mat/0403409), while its gaps are usually too narrow, and its spin splittings have had only one test against measurement (Sakano et al., arXiv:1205.3005)."}, "notes": ["The bands, and so the gap, were made self-consistent with spin–orbit coupling, with no atom moved.", "The crystal has an inversion, which with time reversal keeps every level twofold, so no band's spins are split.", "Coordinates of k are in the reciprocal axes of the conventional cell.", "The remaining notes are on the crystal's structure and ground state.", "In a wide-gap oxide of Ti, V, Nb, Ta, Mo or W, the gap in r²SCAN is typically 0 to 15% below the measured edge of absorption, by our tests."], "structure": {"cell": {"a": 13.072, "b": 5.936, "c": 9.115, "beta": 106.22}, "sites": [["K", "4i", 0.1145, 0, 0.486], ["Ac", "4i", 0.1302, 0, 0.9263], ["Ac", "4i", 0.4091, 0, 0.7869], ["Ta", "4i", 0.3402, 0, 0.2976], ["O", "4g", 0, 0.2534, 0], ["O", "4i", 0.3185, 0, 0.4883], ["O", "8j", 0.0512, 0.2747, 0.7018], ["O", "8j", 0.2397, 0.2253, 0.1728]], "relaxed_in": "r²SCAN", "starting_structure": "a guess, made by putting other elements into another crystal's structure, and relaxing or resizing it with learned potentials"}, "values": {"r²SCAN_gap_without_the_coupling_eV": 4.24, "r²SCAN_gap_with_the_coupling_eV": 4.21, "valence_top_at": "zone-boundary point k = (0.5, 0.5, −0.5)", "conduction_bottom_at": "zone-boundary point k = (1, 0, −0.5)", "valence_spin_splitting_meV": 0, "valence_spin_splitting_coefficient_α_eV_Å": 0, "conduction_spin_splitting_meV": 0, "conduction_spin_splitting_coefficient_α_eV_Å": 0}, "ground_state": {"method": "r²SCAN", "program": "dft", "energy_above_hull_meV_per_atom": 0, "magnetic_order": "none"}, "notes_on_the_results": {"notes": ["Without the coupling, neither edge is a threefold level that lies clear of the other bands, so no split-off energy is given."]}, "run_times": {"this_property": ["r²SCAN+SOC single point with band energies (20 atoms, 30 k-points, with a search for the band edges over many further k-points): 27 min on 16 vCPUs (Intel Xeon)."]}}